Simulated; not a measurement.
{"material": "amorphous Sn₅₇Zn₂₀Ga₁₄Al₉ oxide", "nominal_atomic_percent": {"Al": 3.35, "Ga": 5.21, "O": 62.76, "Sn": 21.23, "Zn": 7.45}, "how_its_cells_were_made": "The learned potential PET-MAD-S 1.6 cooled 6 melts of about 99 atoms (starting temperature 3200 to 3600 K) at 71 to 80 K/ps, with its pressure corrected to DFT's, to 45% of their starting temperature, and then to 300 K in a few ps. VASP, in r²SCAN+rVV10 without spin, then relaxed each glass's atoms and volume at 0 K. Springs kept the hot anions from pairing. So fast a quench leaves more disorder than a real glass has, and the composition may really crystallise or unmix.", "cells": 6, "density": {"method": "The volume that VASP's r²SCAN+rVV10 gave after the learned potential's quench.", "known_error": "It was 4% from the measured density (root mean square) in 45 oxide glasses and dense films.", "g_per_cm3": 5.98}, "thermal_conductivity": {"method": "Calculated by the harmonic theory of Allen and Feldman, in r²SCAN+rVV10 without spin, by our plane-wave PAW DFT code. That relaxed each cell's atoms again at its volume, to 0.003 eV/Å, and found its force constants by perturbation theory, at 500 eV and Γ. They were interpolated to 4×4×4 wavevectors, with the long-ranged forces of the Born charges. A mode's diffusivity sums its couplings to the others by the heat flux, and we gave that sum's delta function a Gaussian's standard deviation of 1.1 to 1.2 meV, which is four spacings of the lower half of the modes. The modes have Bose–Einstein statistics, and the structure is frozen at every temperature. Anharmonicity, the long free paths of sound waves, any electrons' heat and a film's interfaces are left out.", "known_error": "It usually reads low, and it failed its check on films. For about 55 bulk oxide glasses at room temperature, it gave a median 0.8 of the measured value, and 0.65 to 1.1 for eight in ten. About a quarter of those were measured as diffusivities, which we multiplied by our own heat capacities. For 19 oxide and nitride films the median was 0.8 too, but that range was 0.5 to 1.6, and it predicted the changes between one laboratory's films no better than assuming none. In–Zn and In–Ga–Zn oxides read 0.45 to 0.75, and no oxide of Hf or Zr could be checked. Other temperatures are nearly unchecked, and the cold values can be much lower still, as Si₃N₄'s was at 100 K.", "numerical_tests": "In tests on three to fourteen oxide cells each, other k-points, a higher cutoff or HSE06 moved the value at 300 K by under 2%. Twice the atoms moved Al₂O₃'s by 2%, and SiO₂'s by −1 ± 8%. VASP's force constants, with our own sum, agreed within 3% in two cells.", "at_300_k_w_per_m_k": 0.791, "its_standard_error_over_the_cells": 0.02, "by_cell_at_300_k_w_per_m_k": {"1": 0.736, "2": 0.843, "3": 0.831, "4": 0.826, "5": 0.767, "6": 0.745}, "thermal_diffusivity_at_300_k_mm2_per_s": 0.317, "by_temperature_w_per_m_k": {"100 K": 0.428, "150 K": 0.572, "200 K": 0.671, "250 K": 0.742, "300 K": 0.791, "400 K": 0.853, "500 K": 0.887, "600 K": 0.908}}, "minimum_thermal_conductivity": {"method": "Cahill and Pohl's formula, for comparison, with the speeds of sound from Voigt's averages of VASP's r²SCAN+rVV10 elastic constants. For those a learned potential proposed how the ions follow a strain.", "known_error": "For about 75 oxides and nitrides, the value at 300 K was a median 1.0 times the measured one, and 0.7 to 1.6 for eight in ten. Such cells' Young's moduli average about a fifth under the measured ones, so the speeds are probably a tenth low.", "longitudinal_and_transverse_speeds_km_per_s": [5.44, 2.79], "at_300_k_w_per_m_k": 1.0, "at_high_temperature_w_per_m_k": 1.1}, "thermodynamics": {"method": "Our harmonic sums over the same r²SCAN+rVV10 modes of our DFT code, at constant volume.", "known_error": "They weren't checked against measurements. They leave out anharmonicity, expansion, the glass transition and the configurational entropy.", "heat_capacity_j_per_g_k": {"100 K": 0.174, "150 K": 0.26, "200 K": 0.328, "250 K": 0.379, "300 K": 0.418, "400 K": 0.467, "500 K": 0.495, "600 K": 0.512}, "vibrational_entropy_at_300_k_j_per_k_and_mole_of_atoms": 19.6, "zero_point_energy_mev_per_atom": 69.3}, "vibrations": {"method": "Our sums over the same harmonic r²SCAN+rVV10 modes and Allen–Feldman diffusivities of our DFT code, with the cells pooled. A participation ratio is 1 where all atoms share a mode's energy equally.", "known_error": "They weren't checked against measurements. In four cells of various glasses, VASP's wavenumbers agreed within about 5 cm⁻¹ (root mean square). So small a cell describes the lowest band poorly, and overstates a localised mode's participation ratio.", "columns": ["per cent of the modes", "their mean diffusivity in mm²/s", "per cent of the conductivity at 300 K", "their mean participation ratio at Γ", "per cent of the infrared intensity at Γ, by the Born charges of every cell"], "by_wavenumber_per_cm": {"0 to 50": [1.3, 0.991, 5.4, 0.11, 0.2], "50 to 100": [7.2, 0.51, 15.3, 0.26, 1.1], "100 to 150": [10.2, 0.422, 17.6, 0.31, 1.6], "150 to 200": [9.6, 0.384, 14.6, 0.38, 3.7], "200 to 250": [9.1, 0.331, 11.5, 0.4, 6.4], "250 to 300": [7.9, 0.27, 7.8, 0.38, 6.5], "300 to 350": [6.4, 0.217, 4.8, 0.35, 7.4], "350 to 400": [5.6, 0.181, 3.3, 0.26, 7.9], "400 to 450": [5.8, 0.204, 3.5, 0.25, 10.2], "450 to 500": [6.1, 0.225, 3.8, 0.25, 10.8], "500 to 550": [5.9, 0.234, 3.5, 0.25, 11.1], "550 to 600": [5.6, 0.231, 3.0, 0.24, 10.6], "600 to 650": [5.1, 0.226, 2.4, 0.22, 7.2], "650 to 700": [4.6, 0.194, 1.7, 0.19, 5.6], "700 to 750": [4.4, 0.15, 1.1, 0.15, 4.1], "750 to 800": [2.9, 0.093, 0.4, 0.09, 2.6], "800 to 850": [1.7, 0.049, 0.1, 0.05, 1.6], "850 to 900": [0.6, 0.033, 0.0, 0.04, 1.3]}}, "dielectric_response": {"method": "Perturbation theory in r²SCAN+rVV10 by our DFT code, on a shifted 2×2×2 mesh, with the ions' part from the harmonic modes at Γ. One soft mode can dominate that part in a cell, so these are medians over every cell.", "known_error": "These weren't themselves checked against measurements. In 356 oxide cells both constants were a median 2% above those of a method in VASP, whose static constant erred by about 25% against measured oxides. That one was 1.6 to 1.8 times too high for five of nine films with much La or Zr, and only 0.4 to 0.6 of the four highest measured constants, those of Nb₂O₅, SrTa₂O₆, LaLuO₃ and a bismuth borate.", "electronic_dielectric_constant": 3.98, "static_dielectric_constant": 13.9, "mean_born_charges_e": {"Al": 2.96, "Ga": 2.95, "O": -2.03, "Sn": 4.03, "Zn": 2.19}}, "run_times": ["r²SCAN+rVV10 relaxation, perturbation theory with a field and Allen–Feldman sums in our DFT code, 6 runs (97 to 102 atoms): 453 to 838 s each on 16 vCPUs (AMD EPYC)."]}